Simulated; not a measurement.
{"formula": "Sc6FeSb2", "space_group": "P-62m", "property": "surface energy and work function", "of": {"face": "(0 0 0 1)", "terminations": ["Sc3Sb2, with Sc3Fe at 1.97 Å beneath it as cut", "Sc3Fe, with Sc3Sb2 at 1.97 Å beneath it as cut"]}, "method": {"name": "r²SCAN on a slab", "program": "dft", "known_error": "In our r²SCAN tests on four faces of Fe and Ni, work functions were 0.25 to 1.0 eV too low, and Fe's mean surface energy matched measurement; other magnets' are untested."}, "notes": ["Those differ slightly, which adds to the error of any difference between the runs, and can by itself fail a check.", "The surface stress is rough: in our test on one face of a metal, it went from 0.8 to 1.9 N/m with the mesh and the thickness.", "The moments are sizes, for each element's outermost atoms, however deep those lie. Each is within a sphere whose radius is about 0.4 of its atom's shortest bond, so a change in that bond at the face changes the value by that alone.", "The cut breaks 17.8 Sc–Sc (3.27 to 3.46 Å), 11.9 Sc–Sb (3.07 Å) and 5.9 Sc–Fe (2.68 Å) bonds per nm², for the two new faces together.", "The slab's two sides differ, so its energy and stress are their means, and any pair of numbers is in the order of the terminations.", "The slab is bare and stoichiometric. A learned potential (PET-OMat) chose its cut and starting positions, from which r²SCAN relaxed it, with its middle held. A reconstruction may have been missed, and no other thickness was tried.", "The values leave out spin–orbit coupling.", "The remaining notes are on the crystal's structure and ground state.", "r²SCAN puts the magnetic metals Cr, Fe and Co too low in energy beside many of their compounds, so one that has been made can seem unstable, most of all where that element is among its competing phases.", "r²SCAN can give a metal moments that are too large, or that the real one lacks, and can choose the wrong order."], "caution": "Some of these results are doubtful; see the notes after them.", "structure": {"cell": {"a": 7.645, "c": 3.948}, "sites": [["Sc", "3f", 0.3914, 0, 0], ["Sc", "3g", 0.7636, 0, 0.5], ["Fe", "1a", 0, 0, 0], ["Sb", "2d", "1/3", "2/3", 0.5]], "relaxed_in": "r²SCAN", "starting_structure": "a measured one from the Crystallography Open Database", "slab": {"atoms": 27, "thickness_A": 11.8, "surface_cell": {"a": 7.64, "b": 7.64, "gamma": 120.0}}}, "values": {"mean_surface_energy_J_per_m2": 1.32, "work_function_eV": [3.52, 2.89], "mean_tensile_surface_stress_averaged_over_directions_N_per_m": 0.7, "outer_atoms_move_out_from_slab_middle_A": [{"Sc": -0.05, "Sb": 0.01}, {"Sc": 0.04, "Fe": -0.67}], "moment_within_spheres_of_topmost_atoms_μB": [{"Fe": 2.41}, {"Fe": 0.22}], "their_moment_within_spheres_in_the_crystal_μB": [{"Fe": 2.38}, {"Fe": 2.38}]}, "ground_state": {"method": "r²SCAN", "program": "dft", "energy_above_hull_meV_per_atom": 19, "magnetic_order": "ferromagnetic"}, "notes_on_the_results": {"notes": ["The slab was started in the crystal's magnetic order, and no other was tried at the face. Some Fe atoms near a face lost over 1.5 μB. That may be real, but the run may also have settled in a higher state, which would make its values false."]}, "run_times": {"this_property": ["The learned potential PET-OMat, first guess at the structure, which DFT may not use (9 atoms): 11 s on 4 vCPUs (AMD EPYC).", "The learned potential PET-OMat, screening and relaxations of candidate slabs, 3 runs (at most 96 atoms): from 24 s (1 face) to 4.6 min (10 faces) on 16 vCPUs, summing to 5.7 min.", "r²SCAN relaxation in a fixed cell, 3 runs (spin-polarised, cell with vacuum): from 95 s (27 atoms, 25 k-points, 6 steps) to 2.9 min (18 atoms, 50 k-points, 5 steps) on 16 vCPUs (AMD EPYC), summing to 6.9 min.", "r²SCAN single point, 5 runs (spin-polarised): from 29 s (9 atoms, 1,088 k-points) to 2.9 min (18 atoms, 112 k-points, cell with vacuum) on 16 vCPUs (AMD EPYC), summing to 9.7 min.", "r²SCAN single point (27 atoms, 64 k-points, spin-polarised, cell with vacuum): 4.0 min on 16 vCPUs (AMD EPYC).", "Together these used 7.0 vCPU-hours.", "These runs were for 3 cuts of its faces together."]}}